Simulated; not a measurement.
{"material": "amorphous Hf₆₉La₂₂Sc₉ oxide", "family": "amorphous high-κ oxides", "design": {"base": "Hf", "second": "La", "second_percent": 22, "third": "Sc", "third_percent": 9, "fourth": null, "fourth_percent": 0, "nitrogen": 0}, "nominal_atomic_percent": {"Hf": 24.25, "La": 7.73, "O": 64.85, "Sc": 3.16}, "method": "One cell of this glass, which learned potentials quenched from the melt and DFT then relaxed. One cell's values scatter about the glass's. Springs kept the hot anions from pairing. So fast a quench leaves more disorder than a real glass has, and the composition may really crystallise or unmix. VASP then calculated the cells in r²SCAN+rVV10 at one k-point, without spin. A cell counts as relaxed if no force is over 0.15 eV/Å. A learned potential proposes how the ions follow a strain or a field, and directions in which it slides are pinned. That can leave one cell's modulus a fifth too high. The moduli are Voigt's averages, an upper bound. Neighbours are counted within 1.32 times the cation's usual distance to its three nearest anions, and their means are over the cations. The mean bond length averages each kind of bond's median. The formation energy is from the elements' crystals and molecules, whose runs had their own cutoff and k-meshes, with no correction. The electrons' responses are plain r²SCAN's. The spectrum is of independent electrons on a finer mesh, with the empty bands raised by HSE06's shift. Tauc's line is fitted where α is 30,000 to 200,000 per cm, and no gap is given where it ends well below the cells' lowest transitions. The index is at 633 nm, from ε∞ in a finite field, with that spectrum's dispersion.", "check_against_measurements": {"summary": "Against measurements on dense films and bulk glasses of oxides and oxynitrides, this method's mean error, and its root-mean-square error in a change, were: density 1% low and 5% (45 cases); Young's modulus 18% low and 21% (29 cases); index 1% high and 3% (34 cases); dielectric constant κ 3% low and 37% (76 cases); Tauc gap 13% low and 23% (31 cases, and 1 with no value). Over amorphous materials of all sorts, they were 1% high and 2% for 50 bond lengths, and 1% high and 13% for 53 coordination numbers. No formation energy or thermal conductivity was compared.", "properties": {"density": {"bar": "met", "least_change_taken_as_resolved": "12%"}, "Young's modulus": {"bar": "missed, with an error in a change of 21% (23% among films), against a bar of 11% and 64% for predicting no change", "least_change_taken_as_resolved": "26%"}, "refractive index": {"bar": "missed, with an error in a change of 4.1% among films, against a bar of 3.5% and 19% for predicting no change", "least_change_taken_as_resolved": "7%"}, "dielectric constant κ": {"bar": "missed, with an error in a change of 37% (45% among films), against a bar of 15% and 90% for predicting no change", "least_change_taken_as_resolved": "57%"}, "Tauc gap": {"bar": "missed, with an error in a change of 23%, against a bar of 9% and 39% for predicting no change", "least_change_taken_as_resolved": "26%"}, "mean bond length": {"bar": "missed, with an error in a change of 2.7% among films, against a bar of 2% and 22% for predicting no change", "least_change_taken_as_resolved": "4%"}, "mean coordination number": {"bar": "missed, with an error in a change of 13% (15% among films), against a bar of 10% and 69% for predicting no change", "least_change_taken_as_resolved": "17%"}}}, "atoms_in_the_cell": {"Hf": 24, "La": 8, "O": 66, "Sc": 4}, "density_g_per_cm3": 8.238, "youngs_modulus_gpa": 97.793, "mean_coordination": 6.556, "mean_bond_length_angstrom": 2.21, "formation_energy_ev_per_atom": -3.755, "static_dielectric_constant": 24.342, "refractive_index": 2.092, "tauc_gap_ev": 5.411, "bulk_modulus_gpa": 95.106, "shear_modulus_gpa": 36.802, "electronic_dielectric_constant": 4.25, "hse06_gap_between_levels_at_gamma_ev": 5.169, "failures": [], "structure_from_the_learned_potential": {"cubic_cell_side_angstrom": 11.068, "positions_angstrom": {"Hf": [[3.772, 0.23, 5.149], [7.474, 3.299, 0.918], [1.633, 2.589, 4.763], [10.427, 1.023, 6.311], [1.146, 9.429, 5.284], [9.485, 3.972, 9.576], [6.311, 5.008, 8.693], [4.254, 1.978, 2.256], [3.455, 10.683, 10.994], [0.815, 0.483, 2.51], [2.363, 4.672, 2.16], [0.156, 6.725, 0.326], [7.292, 1.173, 3.885], [10.61, 6.648, 7.929], [3.144, 5.117, 9.432], [5.544, 7.257, 5.944], [8.467, 9.234, 5.441], [2.393, 8.065, 8.581], [1.454, 2.855, 10.874], [5.21, 10.054, 7.809], [6.507, 0.115, 10.545], [5.96, 9.495, 2.679], [7.799, 8.571, 8.844], [7.278, 1.477, 7.162]], "La": [[2.132, 5.975, 5.899], [5.037, 3.822, 5.866], [5.496, 7.151, 0.143], [11.063, 10.295, 10.067], [2.393, 8.339, 2.365], [8.615, 4.58, 5.767], [2.244, 1.254, 8.006], [9.234, 9.336, 1.767]], "O": [[0.91, 2.81, 1.838], [1.664, 4.986, 0.048], [9.102, 2.322, 7.29], [4.666, 0.282, 9.324], [8.426, 2.128, 2.58], [10.91, 2.634, 9.78], [5.005, 5.051, 10.213], [3.404, 10.485, 6.981], [10.282, 9.968, 5.762], [8.367, 0.459, 5.657], [0.562, 8.603, 0.804], [7.822, 10.19, 3.682], [9.493, 4.881, 3.525], [4.895, 0.829, 0.709], [10.743, 5.977, 5.921], [3.056, 9.612, 4.359], [10.527, 0.235, 1.14], [8.865, 9.351, 10.322], [6.017, 2.896, 2.454], [3.347, 2.2, 5.923], [4.291, 6.023, 5.009], [1.328, 7.558, 4.35], [7.5, 1.735, 10.773], [4.476, 9.144, 1.26], [6.343, 3.151, 7.757], [10.904, 1.773, 4.03], [3.84, 6.053, 2.028], [0.357, 9.842, 3.36], [1.282, 8.161, 6.865], [3.3, 3.181, 1.001], [6.763, 5.227, 1.466], [3.288, 7.112, 10.096], [9.23, 5.051, 7.874], [2.422, 9.781, 9.503], [7.028, 2.616, 5.239], [5.617, 0.398, 6.307], [9.619, 6.938, 1.539], [9.398, 3.83, 0.763], [2.59, 3.228, 9.219], [1.469, 0.382, 5.571], [6.807, 5.527, 4.168], [2.344, 10.647, 1.578], [6.97, 7.914, 1.981], [4.306, 8.075, 7.372], [6.875, 8.886, 6.884], [5.942, 9.162, 9.684], [7.234, 11.004, 8.497], [1.003, 6.216, 2.148], [7.086, 10.456, 1.252], [1.337, 4.48, 4.076], [9.059, 7.727, 4.208], [3.78, 3.707, 3.515], [10.293, 5.756, 9.886], [7.553, 4.134, 10.035], [1.679, 5.969, 8.184], [7.096, 6.806, 9.374], [9.248, 8.058, 7.491], [4.284, 5.058, 7.719], [5.855, 8.52, 4.452], [2.712, 1.282, 3.491], [6.685, 5.798, 6.777], [0.07, 0.298, 7.989], [0.66, 2.676, 6.473], [5.33, 0.434, 3.563], [1.994, 0.966, 10.516], [0.451, 7.903, 9.398]], "Sc": [[8.009, 6.307, 2.697], [10.77, 6.456, 3.846], [10.117, 3.221, 2.567], [5.344, 4.989, 2.943]]}}, "structure_relaxed_by_dft": {"cubic_cell_side_angstrom": 11.015, "positions_angstrom": {"Hf": [[3.764, 0.255, 5.101], [7.457, 3.276, 0.868], [1.619, 2.611, 4.748], [10.4, 1.003, 6.311], [1.182, 9.375, 5.28], [9.399, 3.711, 9.359], [6.38, 5.035, 8.627], [4.236, 1.987, 2.211], [3.486, 10.633, 10.94], [0.836, 0.457, 2.588], [2.336, 4.676, 2.144], [0.094, 6.623, 0.243], [7.293, 1.131, 3.877], [10.505, 6.532, 7.9], [3.159, 5.105, 9.394], [5.464, 7.267, 5.956], [8.475, 9.122, 5.463], [2.289, 8.03, 8.598], [1.416, 2.861, 10.833], [5.147, 10.019, 7.777], [6.572, 0.081, 10.526], [5.922, 9.465, 2.697], [7.759, 8.614, 8.79], [7.242, 1.471, 7.155]], "La": [[2.188, 5.964, 5.927], [5.032, 3.824, 5.82], [5.475, 7.128, 0.144], [11.002, 10.377, 10.107], [2.335, 8.286, 2.307], [8.521, 4.569, 5.67], [2.266, 1.263, 7.998], [9.212, 9.253, 1.801]], "O": [[0.961, 2.823, 1.879], [1.664, 4.97, 0.07], [9.08, 2.309, 7.476], [4.656, 0.314, 9.26], [8.364, 2.119, 2.559], [10.852, 2.412, 9.762], [5.033, 5.051, 10.123], [3.351, 10.428, 6.907], [10.257, 9.915, 5.72], [8.372, 0.486, 5.691], [0.49, 8.539, 0.788], [7.801, 10.109, 3.748], [9.472, 4.852, 3.447], [4.934, 0.832, 0.693], [10.694, 5.885, 5.942], [3.046, 9.591, 4.293], [10.47, 0.299, 1.231], [8.696, 9.536, 10.298], [5.984, 2.916, 2.386], [3.329, 2.212, 5.897], [4.301, 6.004, 4.942], [1.371, 7.506, 4.357], [7.559, 1.73, 10.603], [4.458, 9.125, 1.267], [6.337, 3.17, 7.716], [10.832, 1.783, 4.037], [3.811, 6.063, 1.994], [0.358, 9.735, 3.354], [1.233, 8.113, 6.859], [3.303, 3.199, 0.961], [6.742, 5.21, 1.409], [3.231, 7.09, 10.097], [8.967, 5.054, 7.835], [2.387, 9.764, 9.477], [7.041, 2.589, 5.233], [5.58, 0.425, 6.288], [9.45, 6.871, 1.301], [9.402, 3.72, 0.697], [2.539, 3.243, 9.174], [1.44, 0.406, 5.503], [6.809, 5.415, 4.102], [2.318, 10.611, 1.551], [6.939, 7.894, 2.0], [4.204, 8.038, 7.375], [6.803, 8.847, 6.86], [5.877, 9.137, 9.663], [7.192, 10.9, 8.43], [0.918, 6.184, 2.117], [7.089, 10.503, 1.363], [1.336, 4.528, 4.098], [9.061, 7.641, 4.185], [3.751, 3.69, 3.489], [10.399, 5.445, 9.718], [7.551, 4.144, 9.992], [1.659, 5.949, 8.175], [7.104, 6.837, 9.344], [9.179, 8.025, 7.429], [4.249, 5.085, 7.646], [5.787, 8.496, 4.451], [2.702, 1.3, 3.476], [6.637, 5.812, 6.687], [0.115, 0.23, 7.945], [0.648, 2.672, 6.47], [5.316, 0.467, 3.561], [2.05, 1.0, 10.497], [0.326, 7.828, 9.377]], "Sc": [[7.997, 6.254, 2.626], [10.787, 6.348, 3.901], [10.069, 3.167, 2.504], [5.322, 4.97, 2.889]]}}, "run_times": ["melt and quench on the learned potential PET-MAD-S 1.6 (with VASP's single points, to correct its pressure), 6 runs (97 to 102 atoms): 8,238 to 12,761 s each on 4 vCPUs (AMD EPYC).", "r²SCAN+rVV10 relaxation in VASP, 6 runs (97 to 102 atoms): 386 to 6,298 s each on 16 vCPUs (AMD EPYC, Intel Xeon).", "r²SCAN response to a field in VASP, 4 runs (97 to 102 atoms): 2,990 to 4,053 s each on 16 vCPUs (AMD EPYC).", "r²SCAN+rVV10 force constants in VASP, 4 runs (97 to 102 atoms): 875 to 2,659 s each on 16 vCPUs (AMD EPYC).", "r²SCAN+rVV10 elastic constants in VASP, 6 runs (97 to 102 atoms): 1,626 to 3,434 s each on 16 vCPUs (AMD EPYC).", "HSE06 levels in VASP, 4 runs (97 to 102 atoms): 336 to 433 s each on 16 vCPUs (AMD EPYC, Intel Xeon).", "r²SCAN optical spectrum in VASP, 4 runs (97 to 102 atoms): 1,298 to 1,555 s each on 16 vCPUs (AMD EPYC)."]}